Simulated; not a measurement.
{"formula": "Al4SbAs3", "space_group": "P-43m", "property": "a calculation that gave no result", "of": {"calculation": "a search for hops in a learned potential", "settings": {"ion": "As", "by": "interstitial"}}, "method": {"name": "a search for hops in a learned potential, for the crystal as relaxed in r²SCAN+rVV10", "program": "UPET 0.3.1, and the DFT code"}, "notes": ["The remaining notes are on the crystal's structure and ground state.", "Without spin–orbit coupling, a narrow gap in r²SCAN+rVV10 of a compound of Sb, Te, Hg or Tl can be too wide as well as too narrow.", "With spin–orbit coupling a gap in r²SCAN+rVV10 is usually too narrow, so it needn't be nearer the real one than the gap without."], "structure": {"cell": {"a": 5.79}, "sites": [["Al", "4e", 0.2591, 0.2591, 0.2591], ["Sb", "1a", 0, 0, 0], ["As", "3c", 0, 0.5, 0.5]], "relaxed_in": "r²SCAN+rVV10", "starting_structure": "an ordered model of a disordered alloy, made by putting other elements into a structure from the Materials Project or the Crystallography Open Database and relaxing it with the learned potential PET-OMat"}, "ground_state": {"method": "r²SCAN+rVV10", "program": "dft", "energy_above_hull_meV_per_atom": 30, "magnetic_order": "none"}, "notes_on_the_results": {"notes": ["No barrier is given for interstitial As, since the learned potential PET-MAD lets the extra As bond to another, as a neutral atom would and an ion wouldn't, so it may have missed the ion's own hops. So DFT had no sound path to calculate. The search ran in the learned potential PET-MAD, in a supercell of 64 atoms that repeats every 11.6 Å, with the crystal's lattice held. The interstitial and its saddles were then relaxed again in a cell of 256 atoms (20.1 Å), whose energies are given. The potential has no notion of charge. The interstitial can rest in several forms. Form A is a pair of As atoms 2.36 Å apart that share one As site. Form B, which is 0.02 eV higher, is at (0.05, 0.17, 0.43), with 1 Al at 2.33 Å and 1 As at 2.37 Å. Energies are counted from the interstitial's lowest form. The interstitial's lowest hops are one from form A to form A, of 1.68 Å along ⟨110⟩, with its saddle at 0.10 eV; one from form B to form B, in which 2 atoms move together, by 1.95 and 1.95 Å, at 0.43 eV; another from form B to form B, in which 2 atoms move together, by 1.95 and 1.95 Å, at 0.44 eV; one from form B to form B, of 2.09 Å along ⟨110⟩, at 0.44 eV; one from form A to form B, in which 2 atoms move together, by 1.50 and 1.25 Å, at 0.46 eV. Of 23 candidate hops, 17 were followed to a saddle, and 6 of those proved to be several hops in a row. As the potential relaxes them, without DFT, the hops that it followed to a saddle cross the crystal in all three directions at 0.47 eV. That figure doesn't count as a value. Every barrier, place, length and energy here, but the perfect crystal's, comes from structures that the learned potential relaxed and DFT didn't. In the supercell the potential has 0.49 eV for the saddle that limits its own easiest path, and on the same structures, with no atom moved, a second potential, PET-OMat, has 0.45 eV."]}, "run_times": {"this_calculation": ["The learned potential PET-MAD, relaxations and nudged elastic bands for an interstitial's hops (65 atoms, at least 17 paths, minima and saddles relaxed again with 257 atoms): 18 min on 16 vCPUs (Intel Xeon)."]}}